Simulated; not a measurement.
{"formula": "KSi2O3N", "space_group": "P6_322", "property": "effective masses", "method": {"name": "r²SCAN without spin–orbit coupling or phonons, as the bare bands' conductivity masses, averaged over each edge's carriers at 300 K", "program": "The DFT code and BoltzTraP2 26.3.1", "known_error": "In our tests against HSE06 with spin–orbit coupling, r²SCAN's mean masses were 8% off for the electrons of 12 semiconductors and 13% off for the holes of nine, which were mostly too light."}, "notes": ["A carrier's mass is the harmonic mean over directions.", "The distance to the next band is the least at one k-point, among the states within 0.1 eV of the edge.", "Coordinates of k are in the reciprocal axes of the conventional cell.", "The remaining notes are on the crystal's structure and ground state.", "The gap in r²SCAN is typically 20 to 30% too narrow, by our tests."], "structure": {"cell": {"a": 4.965, "c": 9.038}, "sites": [["K", "2b", 0, 0, 0.25], ["Si", "4f", "1/3", "2/3", 0.0694], ["O", "6g", 0.6061, 0, 0], ["N", "2c", "1/3", "2/3", 0.25]], "relaxed_in": "r²SCAN", "starting_structure": "a calculated one, made by putting other elements into a structure from the Materials Project or the Crystallography Open Database and relaxing it with the learned potential PET-OMat"}, "values": {"electron_mass_mₑ": 0.48, "electron_masses_by_direction_mₑ": {"in the ab plane": 0.46, "along c": 0.54}, "electron_density_of_states_mass_mₑ": 0.48, "effective_density_of_conduction_states_at_300_K_per_cm3": 8.3e+18, "conduction_bottom_at": "Γ", "distance_to_the_next_conduction_band_eV": 1.65, "hole_mass_mₑ": 2.6, "hole_masses_by_direction_mₑ": {"in the ab plane": 10, "along c": 1.0}, "hole_density_of_states_mass_mₑ": 7.9, "effective_density_of_valence_states_at_300_K_per_cm3": 5.6e+20, "valence_top_at": "near k = (0, 0, 0.25)", "distance_to_the_next_valence_band_eV": 0.09}, "ground_state": {"method": "r²SCAN", "program": "dft", "energy_above_hull_meV_per_atom": 14, "magnetic_order": "none"}, "run_times": {"this_property": ["r²SCAN single point with band energies, 2 runs (14 atoms, 75 k-points): 12 s (bands at 36 k-points) and 13 s (bands at 1 k-point) on 4 vCPUs (Intel Xeon).", "r²SCAN single point with band energies, 5 runs (14 atoms, 75 k-points): from 11 s (bands at 218 k-points) to 33 s (bands at 320 k-points) on 16 vCPUs (Intel Xeon), summing to 1.9 min.", "BoltzTraP2, band interpolation and Boltzmann transport (14 atoms, 4 bands, 707 irreducible k-points): 33 s on 4 vCPUs (AMD EPYC).", "Together these used 35 vCPU-minutes."]}}